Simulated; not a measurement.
{"formula": "BaSr4Te5", "space_group": "I4/mmm", "property": "Seebeck coefficient against doping and temperature", "of": {"carriers": "electrons"}, "method": {"name": "Boltzmann equation at a constant relaxation time, on HSE06's bands with spin–orbit coupling, as our own script fitted them to its levels and r²SCAN's", "program": "The DFT code and BoltzTraP2 26.3.1", "known_error": "In our only tests with gaps over 1 eV in r²SCAN, on three oxides and TiCoSb, whose gaps reach 2.2 eV, it fell short of all 14 measured coefficients, typically by a third. Our checks add no k-points between the lines that a note describes, so a value can occasionally be off by several times what they show, above all where many bands cross near an edge, as in a supercell."}, "notes": ["Each mass is that of one parabolic band with as many electrons and the same conductivity or Seebeck coefficient.", "The values without an axis are for grains of all orientations side by side.", "While one sign of carrier conducts, the coefficient depends on how the relaxation time changes with energy, and not on its length. The second set of values has scattering in proportion to the density of states, which in doped crystals missed measurements by more, nearly always falling short, and sometimes had the wrong sign.", "The highest power factor is sought among the dopings of 10¹⁷ to 10²¹ per cm³ that give the coefficient the carriers' own sign, and leave the Fermi level within 0.5 eV of the gap.", "Doping only moves the Fermi level in the static crystal's bands, which is crude at 10²¹ per cm³. Phonon drag and polarons are left out, and whether the crystal can be so doped or so heated isn't calculated.", "The remaining notes are on the crystal's structure and ground state.", "The gap in r²SCAN+rVV10 is typically 20 to 30% too narrow, by our tests.", "With spin–orbit coupling a gap in r²SCAN+rVV10 is usually too narrow, so it needn't be nearer the real one than the gap without."], "structure": {"cell": {"a": 4.773, "c": 33.679}, "sites": [["Ba", "2a", 0, 0, 0], ["Sr", "4e", 0, 0, 0.201], ["Sr", "4e", 0, 0, 0.3986], ["Te", "2b", 0, 0, 0.5], ["Te", "4e", 0, 0, 0.1026], ["Te", "4e", 0, 0, 0.2997]], "relaxed_in": "r²SCAN+rVV10", "starting_structure": "a calculated one from the Alexandria database"}, "values": {"net_doping_per_cm3": [1e+18, 1e+19, 1e+20, 1e+21], "seebeck_coefficient_microvolt_per_K": {"300 K": [-437, -246, -100, -23], "600 K": [-543, -347, -168, -47], "900 K": [-602, -405, -216, -71]}, "seebeck_coefficient_with_scattering_by_density_of_states_microvolt_per_K": {"300 K": [-379, -189, -59, -9], "600 K": [-476, -281, -115, -23], "900 K": [-536, -339, -158, -38]}, "seebeck_coefficient_by_axis_microvolt_per_K": {"a": {"300 K": [-429, -237, -91, -28], "600 K": [-531, -335, -159, -54], "900 K": [-592, -396, -210, -77]}, "c": {"300 K": [-569, -380, -146, -11], "600 K": [-622, -421, -208, -26], "900 K": [-646, -447, -243, -48]}}, "conductivity_over_relaxation_time_1e18_per_ohm_m_s": {"300 K": [0.073, 0.73, 7.2, 61], "600 K": [0.071, 0.71, 7.0, 59], "900 K": [0.069, 0.68, 6.7, 58]}, "conductivity_over_relaxation_time_by_axis_1e18_per_ohm_m_s": {"a": {"300 K": [0.1, 1.0, 9.0, 68], "600 K": [0.092, 0.91, 8.5, 67], "900 K": [0.084, 0.84, 8.0, 67]}, "c": {"300 K": [0.012, 0.14, 3.6, 48], "600 K": [0.029, 0.3, 4.0, 43], "900 K": [0.037, 0.38, 4.2, 39]}}, "undoped_seebeck_coefficient_microvolt_per_K": {"900 K": -293}, "undoped_seebeck_coefficient_with_scattering_by_density_of_states_microvolt_per_K": {"900 K": -406}, "undoped_seebeck_coefficient_by_axis_microvolt_per_K": {"a": {"900 K": -389}, "c": {"900 K": null}}, "undoped_conductivity_over_relaxation_time_1e18_per_ohm_m_s": {"900 K": 2e-05}, "undoped_conductivity_over_relaxation_time_by_axis_1e18_per_ohm_m_s": {"a": {"900 K": 2.3e-05}, "c": {"900 K": 1.4e-05}}, "undoped_carriers_of_each_sign_per_cm3": {"900 K": 180000000000000.0}, "fermi_level_above_the_conduction_band_bottom_eV": {"300 K": [-0.06, 0.0, 0.11, 0.43], "600 K": [-0.19, -0.06, 0.09, 0.43], "900 K": [-0.34, -0.15, 0.05, 0.42]}, "conductivity_mass_in_electron_masses": {"300 K": [0.39, 0.39, 0.39, 0.46], "600 K": [0.4, 0.4, 0.41, 0.48], "900 K": [0.41, 0.41, 0.42, 0.49]}, "seebeck_mass_in_electron_masses": {"300 K": [0.65, 0.66, 0.78, 0.77], "600 K": [0.74, 0.74, 0.78, 0.79], "900 K": [0.77, 0.78, 0.79, 0.81]}, "highest_power_factor_over_relaxation_time_1e10_W_per_m_K2_s": {"300 K": 7.2, "600 K": 21, "900 K": 37}, "doping_at_that_power_factor_per_cm3": {"300 K": 9e+19, "600 K": 2e+20, "900 K": 3e+20}, "seebeck_coefficient_at_that_power_factor_microvolt_per_K": {"300 K": -106, "600 K": -126, "900 K": -135}, "gap_of_these_bands_eV": 2.03}, "ground_state": {"method": "r²SCAN+rVV10", "program": "dft", "energy_above_hull_meV_per_atom": 13, "magnetic_order": "none"}, "notes_on_the_results": {"notes": ["The bands are r²SCAN's, corrected by a fit to HSE06's own levels at 36 k-points. Near the edges the fit misses a point that is left out of it by about 1 meV, on average.", "The bands have a gap of 2.03 eV, against a gap of 1.74 eV in r²SCAN with spin–orbit coupling.", "The sums count the calculated bands' states within 1.2 eV of the band edges, with BoltzTraP2's limit on the Fermi function's argument (fd._FD_XMAX) set to 60. For the second set, our script finds the mean squared velocity at each energy in bins of 0.005 meV, on up to eight randomly shifted k-meshes.", "BoltzTraP2 interpolated the bands from 394 k-points that symmetry leaves distinct, and misses further points near the edges by about 1 meV. The crystal's lattice planes lie up to 16.8 Å apart, so each k-point near a band edge was put on a line of 16 across the zone, at right angles to those planes. As a check, the sums were repeated with lines of half as many, and with a Fourier series that is smoother from one line to the next, each time with other random shifts. That changes the given tables of Seebeck coefficients and conductivities by 5% or less, with a coefficient's size taken as at least 86 μV/K and at most 500. Any that it changes by over 5%, or doesn't give, is null, as is an axis's coefficient wherever its conductivity is. So is any mass or power factor that rests on one, or itself changes by over 10%, or whose best doping isn't settled.", "The undoped values hang on the gap, and the coefficient above all on the assumption that electrons and holes have the same relaxation time. At 900 K they hold only for a perfect crystal, since a real one's defects can outnumber so few carriers. At 300 and 600 K so few carriers cross the gap that they aren't given."]}, "run_times": {"this_property": ["r²SCAN single point, 2 runs (10 atoms): 7 s (25 k-points) and 12 s (128 k-points) on 4 vCPUs (AMD EPYC).", "r²SCAN single point with band energies, 2 runs (10 atoms, 25 k-points): 10 s (bands at 6 k-points) and 15 s (bands at 31 k-points) on 4 vCPUs (AMD EPYC).", "r²SCAN+SOC single point with band energies, 5 runs (10 atoms, 25 k-points): from 14 s (bands at 6 k-points) to 54 s (bands at 60 k-points) on 16 vCPUs (Intel Xeon), summing to 2.6 min.", "Gaussian-process model of a hybrid's correction to the bands, 3 runs: 1 to 2 s each on 4 vCPUs (AMD EPYC), summing to 4 s.", "HSE06+SOC single point with band energies, 4 runs (10 atoms, 25 k-points, light settings): from 53 s (bands at 9 k-points) to 2.5 min (bands at 6 k-points) on 32 vCPUs, summing to 5.3 min.", "r²SCAN+SOC single point with band energies, 3 runs (10 atoms, 25 k-points): from 45 s (bands at 92 k-points) to 2.8 min (bands at 93 k-points) on 16 vCPUs (Intel Xeon), summing to 4.4 min.", "BoltzTraP2, band interpolation and Boltzmann transport, 3 runs (10 atoms, 14 bands): from 29 s (226 irreducible k-points) to 32 s (394 irreducible k-points) on 4 vCPUs (Intel Xeon), summing to 91 s.", "Together these used 4.9 vCPU-hours."]}}